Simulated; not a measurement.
{"formula": "BiNiO3", "space_group": "R3", "property": "infrared spectrum", "method": {"name": "r²SCAN+U (U = 2.4 eV on Ni), from the harmonic vibrations at Γ and the Born charges, with those charges from Berry phases, and with the electronic permittivity in HSE06", "program": "dft", "known_error": "In our tests of r²SCAN on 200 measured infrared and Raman lines of 41 crystals, half of the frequencies were within 1.6% and nine in ten within 7%, soft ones worst, but no intensity was compared with a measurement; none of those tests was on a magnet."}, "notes": ["In our tests HSE06's electronic permittivity was 5% below the measured one in MnO, and 7 to 25% below PBEsol+U's in four oxides.", "By symmetry, the optical modes are 9A + 9E, seen in both Raman and infrared spectra.", "Only a few kinds of bond are examined in naming a mode's motion, so it may also stretch others.", "The lines are at their harmonic, transverse frequencies. Stability away from Γ wasn't calculated. Intensities are areas, averaged over directions and for a mole of the formula as it's written. A relative one has the largest as 100. Brackets give the direction of the field that is absorbed. Only the main shares of the kinetic energy are given.", "r²SCAN can greatly overstate the polar distortion of a salt of Pb or Bi, and the frequencies and the static permittivity may then be well off.", "The values leave out spin–orbit coupling.", "The remaining notes are on the crystal's structure and ground state.", "In our tests on oxides of divalent Mn or Ni, the gap in r²SCAN with a U was mostly too narrow, by up to 1.8 eV.", "r²SCAN+U can choose the wrong magnetic order, or give one to a crystal that really has none."], "caution": "Some of these results are doubtful; see the notes after them.", "structure": {"cell": {"a": 5.439, "c": 14.417}, "sites": [["Bi", "3a", 0, 0, 0], ["Bi", "3a", 0, 0, 0.4866], ["Ni", "3a", 0, 0, 0.205], ["Ni", "3a", 0, 0, 0.7015], ["O", "9b", 0.0343, 0.6861, 0.2758], ["O", "9b", 0.0787, 0.356, 0.7708]], "relaxed_in": "r²SCAN+U (U = 2.4 eV on Ni)", "starting_structure": "a calculated one from the Alexandria database"}, "values": {"infrared_active_lines": 18, "strongest_line_cm-1": 406, "its_intensity_km_per_mol": 809, "total_intensity_km_per_mol": 3792, "highest_polar_longitudinal_frequency_cm-1": 567, "lines": [{"frequency_cm-1": 113, "symmetry": "A (∥ c)", "relative_intensity": 3, "raman_active": true, "kinetic_energy": "Bi 83%"}, {"frequency_cm-1": 117, "symmetry": "E (⊥ c)", "relative_intensity": 19, "raman_active": true, "kinetic_energy": "Bi 85%"}, {"frequency_cm-1": 169, "symmetry": "A (∥ c)", "relative_intensity": 12, "raman_active": true, "kinetic_energy": "Ni 56%, Bi 29%, O 15%"}, {"frequency_cm-1": 191, "symmetry": "E (⊥ c)", "relative_intensity": 8, "raman_active": true, "kinetic_energy": "Ni 66%, Bi 26%"}, {"frequency_cm-1": 238, "symmetry": "E (⊥ c)", "relative_intensity": 0, "raman_active": true, "kinetic_energy": "Ni 77%"}, {"frequency_cm-1": 245, "symmetry": "A (∥ c)", "relative_intensity": 0, "raman_active": true, "kinetic_energy": "Ni 77%"}, {"frequency_cm-1": 255, "symmetry": "E (⊥ c)", "relative_intensity": 4, "raman_active": true, "kinetic_energy": "O 97%"}, {"frequency_cm-1": 274, "symmetry": "A (∥ c)", "relative_intensity": 53, "raman_active": true, "kinetic_energy": "O 82%, Ni 17%"}, {"frequency_cm-1": 307, "symmetry": "E (⊥ c)", "relative_intensity": 95, "raman_active": true, "kinetic_energy": "O 83%", "motion": "stretches Ni–O"}, {"frequency_cm-1": 310, "symmetry": "A (∥ c)", "relative_intensity": 1, "raman_active": true, "kinetic_energy": "O 84%"}, {"frequency_cm-1": 359, "symmetry": "E (⊥ c)", "relative_intensity": 76, "raman_active": true, "kinetic_energy": "O 89%", "motion": "stretches Ni–O"}, {"frequency_cm-1": 399, "symmetry": "A (∥ c)", "relative_intensity": 51, "raman_active": true, "kinetic_energy": "O 92%", "motion": "stretches Ni–O"}, {"frequency_cm-1": 406, "symmetry": "E (⊥ c)", "relative_intensity": 100, "raman_active": true, "kinetic_energy": "O 94%", "motion": "stretches Bi–O"}, {"frequency_cm-1": 423, "symmetry": "A (∥ c)", "relative_intensity": 29, "raman_active": true, "kinetic_energy": "O 97%", "motion": "stretches Bi–O"}, {"frequency_cm-1": 456, "symmetry": "E (⊥ c)", "relative_intensity": 0, "raman_active": true, "kinetic_energy": "O 98%", "motion": "stretches Bi–O and Ni–O"}, {"frequency_cm-1": 505, "symmetry": "E (⊥ c)", "relative_intensity": 13, "raman_active": true, "kinetic_energy": "O 98%", "motion": "stretches Bi–O"}, {"frequency_cm-1": 536, "symmetry": "A (∥ c)", "relative_intensity": 0, "raman_active": true, "kinetic_energy": "O 100%", "motion": "stretches Ni–O and Bi–O"}, {"frequency_cm-1": 545, "symmetry": "A (∥ c)", "relative_intensity": 2, "raman_active": true, "kinetic_energy": "O 99%", "motion": "stretches Bi–O and Ni–O"}]}, "ground_state": {"method": "r²SCAN+U", "program": "dft", "energy_above_hull_meV_per_atom": 37, "magnetic_order": "ferrimagnetic"}, "notes_on_the_results": {"notes": ["The second strongest line, at 307 cm⁻¹, is 95% as strong as the strongest, so a small error could make them change places.", "The Born charges, as means over directions and each element's atoms, are 4.93 for Bi, 1.96 for Ni and −2.30 for O. A line's dipole needn't follow from the mean Born charges, since their principal values run from −3.56 to −1.42 for O.", "The remaining notes are on the crystal's structure and ground state.", "Its opposed Ni moments are equal, as in an antiferromagnet, and it counts as ferrimagnetic only because no symmetry relates their sites."]}, "run_times": {"this_property": ["r²SCAN+U finite-difference Γ-point phonons with their ground state (10 atoms, 6×6×6 k-mesh, spin-polarised): 12 min on 16 vCPUs (AMD EPYC).", "r²SCAN+U single point with Berry-phase polarisation, 21 runs (10 atoms, 7×7×7 k-mesh, spin-polarised): 38 to 97 s each on 16 vCPUs (AMD EPYC), summing to 28 min.", "HSE06 single point (10 atoms, 4×4×4 k-mesh, spin-polarised): 34 s on 16 vCPUs (AMD EPYC).", "HSE06 DFPT permittivity and Born charges with their ground state (10 atoms, 4×4×4 k-mesh, further k-points of its own for the field's response, spin-polarised): 4.0 min on 16 vCPUs (AMD EPYC).", "Together these used 12 vCPU-hours."]}}